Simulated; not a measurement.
{"formula": "Mg8Pd2Sn", "space_group": "C2/m", "property": "plasma frequency and Fermi velocity", "method": {"name": "r²SCAN", "program": "The DFT code and BoltzTraP2 26.3.1", "known_error": "In our tests on 28 metals, its plasma frequencies missed the measured ones by 13% in the median and were mostly too high, most of all in the magnets Fe and FeSn, at 1.7 and 2.6 times the measured."}, "notes": ["BoltzTraP2 interpolated the bands from 2049 irreducible k-points. The sums over the Fermi surface are at 300 K, without spin–orbit coupling. The plasma frequency is Drude's, unscreened. All electrons are taken to have one mean free path λ, which isn't calculated. Correlations that make electrons heavier are left out."], "caution": "The crystal's structure or ground state is in some doubt; see the notes after the results.", "values": {"plasma_frequency_eV": 4.58, "rms_fermi_velocity_1e5_m_per_s": 7.47, "resistivity_times_mean_free_path_1e-16_ohm_m2": 18.8, "lowest_plasma_frequency_eV": 4.08, "highest_plasma_frequency_eV": 5.14, "resistivity_times_mean_free_path_along_best_axis_1e-16_ohm_m2": 15.8, "resistivity_times_mean_free_path_along_worst_axis_1e-16_ohm_m2": 21.8}, "structure": {"cell": {"a": 8.213, "b": 11.978, "c": 4.889, "beta": 103.17}, "sites": [["Mg", "4g", 0, 0.2514, 0], ["Mg", "4i", 0.3791, 0, 0.1888], ["Mg", "8j", 0.1928, 0.1344, 0.5777], ["Pd", "4h", 0, 0.3218, 0.5], ["Sn", "2a", 0, 0, 0]], "relaxed_in": "r²SCAN", "starting_structure": "a calculated one from the Alexandria database"}, "ground_state": {"method": "r²SCAN", "program": "dft", "energy_above_hull_meV_per_atom": 78, "magnetic_order": "none"}, "notes_on_the_results": {"notes": ["The plasma frequency is 5.14 eV at 20° from [10−1], 4.47 at 9° from [101] and 4.08 along b, with a root mean square of 4.58. On their own k-mesh, these sums have 0.31 states per eV and atom at the Fermi level.", "The resistivity times λ is 15.8 × 10⁻¹⁶ Ω m² at 20° from [10−1], 19.7 at 9° from [101] and 21.8 along b, with a harmonic mean of 18.8.", "The remaining notes are on the crystal's structure and ground state.", "Another structure of this formula, one from Alexandria in space group Imm2, lies 18 meV per atom below the crystal."]}, "run_times": {"this_property": ["r²SCAN single point with band energies, 8 runs (11 atoms, 200 k-points): from 10 s (bands at 320 k-points) to 52 s (bands at 1,024 k-points) on 16 vCPUs, summing to 3.1 min.", "BoltzTraP2, band interpolation and Boltzmann transport, 4 runs (11 atoms, 7 bands): from 7 s (103 irreducible k-points) to 36 s (2,049 irreducible k-points) on 4 vCPUs (AMD EPYC), summing to 70 s.", "Together these used 54 vCPU-minutes."]}}